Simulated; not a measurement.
{"formula": "(O2)Bi2F7", "space_group": "C2/m", "property": "plasma frequency and Fermi velocity", "method": {"name": "r²SCAN+rVV10", "program": "The DFT code and BoltzTraP2 26.3.1", "known_error": "In our tests on 28 metals, its plasma frequencies missed the measured ones by 13% in the median and were mostly too high, most of all in the magnets Fe and FeSn, at 1.7 and 2.6 times the measured."}, "notes": ["BoltzTraP2 interpolated the bands from 946 irreducible k-points. The sums over the Fermi surface are at 300 K, without spin–orbit coupling. The plasma frequency is Drude's, unscreened. All electrons are taken to have one mean free path λ, which isn't calculated. Correlations that make electrons heavier are left out.", "These are the figures of the magnetic order that is given, and can change much with that order.", "The remaining notes are on the crystal's structure and ground state.", "r²SCAN+rVV10 can give a metal moments that are too large, or that the real one lacks, and can choose the wrong order."], "caution": "The crystal's structure or ground state is in some doubt; see the notes after the results.", "structure": {"cell": {"a": 8.288, "b": 7.405, "c": 9.539, "beta": 126.69}, "sites": [["Bi", "4i", 0.279, 0, 0.5059], ["O", "4g", 0, 0.08, 0], ["F", "2c", 0, 0, 0.5], ["F", "4i", 0.3835, 0, 0.3378], ["F", "8j", 0.1274, 0.2428, 0.3311]], "relaxed_in": "r²SCAN+rVV10", "starting_structure": "a calculated one from the Alexandria database"}, "values": {"plasma_frequency_eV": 0.82, "rms_fermi_velocity_1e5_m_per_s": 1.05, "resistivity_times_mean_free_path_1e-16_ohm_m2": 102, "lowest_plasma_frequency_eV": 0.35, "highest_plasma_frequency_eV": 1.03, "resistivity_times_mean_free_path_along_best_axis_1e-16_ohm_m2": 72.4, "resistivity_times_mean_free_path_along_worst_axis_1e-16_ohm_m2": 289}, "ground_state": {"method": "r²SCAN+rVV10", "program": "dft", "energy_above_hull_meV_per_atom": 144, "magnetic_order": "antiferromagnetic", "kind_of_order_is_decided_in_this_method": false}, "notes_on_the_results": {"notes": ["The plasma frequency is 1.03 eV along a, 0.91 along b and 0.35 normal to the ab plane, with a root mean square of 0.82. On their own k-mesh, these sums have 0.50 states per eV and atom at the Fermi level.", "The resistivity times λ is 72.4 × 10⁻¹⁶ Ω m² at 3° from a, 82.2 along b and 289 at 3° from the normal to the ab plane, with a harmonic mean of 102.", "The remaining notes are on the crystal's structure and ground state.", "The crystal's relaxation moved far from the starting structure.", "The magnetic order is undecided, since the lowest states are too close to rank with confidence.", "The crystal's O₂ or O₃ groups have unpaired electrons, which r²SCAN+rVV10 spreads into a band. The superoxides of K, Rb and Cs are really insulators (Kováčik et al., 2012, arXiv:1206.1423), and this crystal may well be one too."]}, "run_times": {"this_property": ["r²SCAN+rVV10 single point with band energies, 8 runs (22 atoms, 192 k-points, spin-polarised): from 28 s (bands at 50 k-points) to 3.4 min (bands at 353 k-points) on 16 vCPUs, summing to 12 min.", "BoltzTraP2, band interpolation and Boltzmann transport, 4 runs (22 atoms, 10 bands): from 2 s (50 irreducible k-points) to 5 s (946 irreducible k-points) on 4 vCPUs (AMD EPYC), summing to 13 s.", "Together these used 3.2 vCPU-hours."]}}